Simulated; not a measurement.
{"formula": "PbCr3(BO3)4", "space_group": "R32", "property": "magnetic ground state among collinear orders", "method": {"name": "r²SCAN+U (U = 1 eV on Cr)", "program": "dft", "known_error": "On oxides and halides with a U in our tests, it told rightly whether a magnet has a net moment or is an antiferromagnet in 158 of 184, missed measured ordered moments by 0.3 μB on average, and gave an order to 10 of 11 that really have none. Its competing phases and elements may have used any of our builds. Put on one zero, their energies agreed within 0.13 meV per atom in nine of ten, but about one magnetic run in fifty ended in another state."}, "notes": ["The moments are spins alone, and a site's is that within a sphere whose radius is about 0.4 of its atom's shortest bond.", "A label such as O3 counts that element's sites, in the structure's order.", "The values with spin–orbit coupling rest on a further run, with no atom moved and the spins started along c. All the others leave it out.", "The polarisation is averaged over about 0.1 eV."], "caution": "Some of these results are doubtful; see the notes after them.", "structure": {"cell": {"a": 9.535, "c": 7.509}, "sites": [["Pb", "3a", 0, 0, 0], ["Cr", "9d", 0.5563, 0, 0], ["B", "3b", 0, 0, 0.5], ["B", "9e", 0.4429, 0, 0.5], ["O", "9e", 0.5877, 0, 0.5], ["O", "9e", 0.8551, 0, 0.5], ["O", "18f", 0.0314, 0.2214, 0.1879]], "relaxed_in": "r²SCAN+U (U = 1 eV on Cr)", "starting_structure": "a calculated one from the Alexandria database"}, "values": {"magnetic_order": "ferromagnetic", "kind_of_order_is_decided_in_this_method": true, "net_moment_μB_per_formula_unit": 8.0, "magnetisation_T": 0.47, "site_moments_μB": {"Pb": -0.11, "Cr": 2.36, "O3": -0.06}, "spin_polarisation_at_fermi_level_percent": 97, "whole_band_gap_of_the_insulating_spin_eV": 4.01, "with_spin_orbit": {"sizes_of_spin_moments_μB": {"Cr": 2.36}, "net_spin_moment_μB_per_formula_unit": 8.0}, "without_it_on_the_same_k_points": {"sizes_of_spin_moments_μB": {"Cr": 2.36}, "net_spin_moment_μB_per_formula_unit": 8.0}, "list_of_orders": [{"order": "parallel spins", "energy_meV_per_magnetic_atom": 0}, {"order": "spins opposed in 1/6 of the Cr–Cr pairs at 3.10 Å and 1/6 at 4.45 Å", "energy_meV_per_magnetic_atom": 16.1}, {"order": "spins opposed in all of the Cr–Cr pairs at 3.10 Å and all at 4.45 Å", "energy_meV_per_magnetic_atom": 21}, {"order": "spins opposed in all of the Cr–Cr pairs at 3.10 Å and 1/3 at 4.45 Å", "energy_meV_per_magnetic_atom": 23}]}, "ground_state": {"method": "r²SCAN+U", "program": "dft", "energy_above_hull_meV_per_atom": 40}, "notes_on_the_results": {"notes": ["By their coarse meshes of k-points, the list's energies can be several meV off.", "This is the lowest state found from 11 collinear starts. The list's distances and energies, per Cr, are from rougher runs with fewer k-points, on the structure relaxed from parallel spins. With the two compared states relaxed and with the full k-points, the best other state of short period (spins opposed in all of the pairs at 3.10 Å and all at 4.45 Å) lies 18.5 meV per Cr higher. An order that turns over less often, as with two layers up and two down, or unevenly, as with one spin in four, lies closer to parallel spins, at +15.1 meV per Cr with the full k-points, but isn't counted as the best other state. The list leaves out further states, from +27 up.", "The electrons with a U may settle in several states, and this is the lowest that a search found in this cell.", "It is a half-metal, with its gap in the minority spin.", "The crystal comes out as a metal with its U, which suits insulators: a U favours moments, and an order of charges or orbitals that would open a gap can be missed."]}}